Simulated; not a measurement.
{"formula": "CdAl4Sb4S", "space_group": "R3m", "property": "Seebeck coefficient against doping and temperature", "of": {"carriers": "holes"}, "method": {"name": "Boltzmann equation at a constant relaxation time, on r²SCAN's bands with spin–orbit coupling and without rVV10", "program": "The DFT code and BoltzTraP2 26.3.1", "known_error": "In our tests on 18 doped crystals with gaps under 1 eV in r²SCAN, it missed 76 measured coefficients by 24 μV/K in the median, and nine in ten by under 100. Our checks add no k-points between the lines that a note describes, so a value can occasionally be off by several times what they show, above all where many bands cross near an edge, as in a supercell."}, "notes": ["Each mass is that of one parabolic band with as many holes and the same conductivity or Seebeck coefficient. Those are of the holes alone, and count the undoped crystal's own among them.", "While one sign of carrier conducts, the coefficient depends on how the relaxation time changes with energy, and not on its length. The second set of values has scattering in proportion to the density of states, which in doped crystals missed measurements by more, nearly always falling short, and sometimes had the wrong sign.", "Doping only moves the Fermi level in the static crystal's bands, which is crude at 10²¹ per cm³. Phonon drag and polarons are left out, and whether the crystal can be so doped or so heated isn't calculated.", "The remaining notes are on the crystal's structure and ground state.", "Without spin–orbit coupling, a narrow gap in r²SCAN+rVV10 of a compound of Sb, Te, Hg or Tl can be too wide as well as too narrow.", "With spin–orbit coupling a gap in r²SCAN+rVV10 is usually too narrow, so it needn't be nearer the real one than the gap without."], "caution": "Some of these results are doubtful; see the notes after them.", "values": {"net_doping_per_cm3": [1e+18, 1e+19, 1e+20, 1e+21], "seebeck_coefficient_microvolt_per_K": {"300 K": [365, 174, 42, null], "600 K": [450, 256, 107, 51], "900 K": [485, 328, 167, 80]}, "seebeck_coefficient_with_scattering_by_density_of_states_microvolt_per_K": {"300 K": [324, 139, 0, null], "600 K": [400, 204, 34, 8], "900 K": [366, 253, 76, 16]}, "seebeck_coefficient_by_axis_microvolt_per_K": {"a": {"300 K": [366, 174, 41, null], "600 K": [449, 255, 105, 47], "900 K": [496, 326, 164, 75]}, "c": {"300 K": [306, 126, 126, null], "600 K": [495, 321, 214, 110], "900 K": [68, 446, 288, 141]}}, "conductivity_over_relaxation_time_1e18_per_ohm_m_s": {"300 K": [0.09, 0.84, 4.7, null], "600 K": [0.066, 0.63, 4.4, 29], "900 K": [0.054, 0.5, 4.1, 28]}, "conductivity_over_relaxation_time_by_axis_1e18_per_ohm_m_s": {"a": {"300 K": [0.13, 1.2, 7.0, null], "600 K": [0.098, 0.94, 6.5, 41], "900 K": [0.079, 0.74, 6.0, 40]}, "c": {"300 K": [0.0032, 0.022, 0.17, null], "600 K": [0.0021, 0.02, 0.23, 5.5], "900 K": [0.0043, 0.025, 0.3, 5.9]}}, "undoped_seebeck_coefficient_microvolt_per_K": {"600 K": -196, "900 K": -156}, "undoped_seebeck_coefficient_with_scattering_by_density_of_states_microvolt_per_K": {"600 K": -497, "900 K": -347}, "undoped_seebeck_coefficient_by_axis_microvolt_per_K": {"a": {"600 K": 34, "900 K": -16}, "c": {"600 K": -811, "900 K": -562}}, "undoped_conductivity_over_relaxation_time_1e18_per_ohm_m_s": {"600 K": 0.00076, "900 K": 0.019}, "undoped_conductivity_over_relaxation_time_by_axis_1e18_per_ohm_m_s": {"a": {"600 K": 0.00083, "900 K": 0.021}, "c": {"600 K": 0.00062, "900 K": 0.014}}, "undoped_carriers_of_each_sign_per_cm3": {"600 K": 4200000000000000.0, "900 K": 1.3e+17}, "fermi_level_below_the_valence_band_top_eV": {"300 K": [-0.05, 0.02, 0.17, null], "600 K": [-0.16, -0.03, 0.14, 0.49], "900 K": [-0.29, -0.11, 0.11, 0.47]}, "conductivity_mass_in_electron_masses": {"300 K": [0.31, 0.34, 0.6, null], "600 K": [0.42, 0.45, 0.64, 0.96], "900 K": [0.54, 0.56, 0.69, 0.99]}, "seebeck_mass_in_electron_masses": {"300 K": [0.37, 0.35, 0.3, null], "600 K": [0.36, 0.36, 0.42, 0.87], "900 K": [0.42, 0.43, 0.52, 0.92]}, "highest_power_factor_over_relaxation_time_1e10_W_per_m_K2_s": {"300 K": 3.3, "600 K": 9.6, "900 K": 18}, "doping_at_that_power_factor_per_cm3": {"300 K": 4e+20, "600 K": 5e+20, "900 K": 6e+20}, "seebeck_coefficient_at_that_power_factor_microvolt_per_K": {"300 K": 49, "600 K": 78, "900 K": 97}, "with_a_coefficient_of_at_least_100_microvolt_per_K": {"highest_power_factor_over_relaxation_time_1e10_W_per_m_K2_s": {"300 K": 2.5, "600 K": 5.4, "900 K": 18}, "doping_at_that_power_factor_per_cm3": {"300 K": 1e+19, "600 K": 1e+20, "900 K": 6e+20}, "seebeck_coefficient_at_that_power_factor_microvolt_per_K": {"300 K": 171, "600 K": 100, "900 K": 100}}, "gap_of_these_bands_eV": 0.83}, "structure": {"cell": {"a": 4.325, "c": 52.529}, "sites": [["Cd", "3a", 0, 0, 0], ["Al", "3a", 0, 0, 0.1961], ["Al", "3a", 0, 0, 0.3936], ["Al", "3a", 0, 0, 0.5973], ["Al", "3a", 0, 0, 0.7948], ["Sb", "3a", 0, 0, 0.1452], ["Sb", "3a", 0, 0, 0.5465], ["Sb", "3a", 0, 0, 0.744], ["Sb", "3a", 0, 0, 0.9475], ["S", "3a", 0, 0, 0.3504]], "relaxed_in": "r²SCAN+rVV10", "starting_structure": "a calculated one, made by putting other elements into a structure from the Materials Project or the Crystallography Open Database and relaxing it with the learned potential PET-OMat"}, "ground_state": {"method": "r²SCAN+rVV10", "program": "dft", "energy_above_hull_meV_per_atom": 16, "magnetic_order": "none"}, "notes_on_the_results": {"notes": ["The undoped crystal's own electrons and holes change the coefficient by 10 μV/K or more up to 10¹⁸ per cm³ at 900 K, and the second set's often at heavier doping and lower temperature too. Those values hang on the gap, and on giving electrons and holes the same relaxation time. r²SCAN usually makes a gap too narrow. HSE06 gives these bands a gap of 1.14 eV.", "The bands have a gap of 0.83 eV, against a gap of 1.03 eV without spin–orbit coupling.", "The sums count the calculated bands' states within 1.2 eV of the band edges, with BoltzTraP2's limit on the Fermi function's argument (fd._FD_XMAX) set to 60. For the second set, our script finds the mean squared velocity at each energy in bins of 0.005 meV, on up to eight randomly shifted k-meshes.", "BoltzTraP2 interpolated the bands from 424 k-points that symmetry leaves distinct, and misses further points near the edges by about 1 meV. The crystal's lattice planes lie up to 17.5 Å apart, so each k-point near a band edge was put on a line of 16 across the zone, at right angles to those planes. As a check, the sums were repeated with lines of half as many, and with a Fourier series that is smoother from one line to the next, each time with other random shifts. That changes the given tables of Seebeck coefficients and conductivities by 4% or less, with a coefficient's size taken as at least 86 μV/K and at most 500.", "The undoped values hang on the gap, and the coefficient above all on the assumption that electrons and holes have the same relaxation time. At 600 K they hold only for a perfect crystal, since a real one's defects can outnumber so few carriers. At 300 K so few carriers cross the gap that they aren't given.", "A null Seebeck coefficient at one doping is where the Fermi level would lie over 0.5 eV beyond the gap, which wasn't calculated.", "The values without an axis are for grains of all orientations side by side. It can conduct under 5% as well along c as it does at best, so the coefficient there is of little use, and a few carriers of the other sign can set it.", "The highest power factor is sought among the dopings of 10¹⁷ to 10²¹ per cm³ that give the coefficient the carriers' own sign, and leave the Fermi level within 0.5 eV of the gap. At 300, 600 and 900 K its coefficient is under 100 μV/K in size, so the carriers' own conduction of heat would leave a poor thermoelectric."]}, "run_times": {"this_property": ["r²SCAN single point, 2 runs (10 atoms): 10 s (49 k-points) and 15 s (169 k-points) on 4 vCPUs (AMD EPYC).", "r²SCAN single point with band energies, 2 runs (10 atoms, 49 k-points): 8 s (bands at 3 k-points) and 13 s (bands at 28 k-points) on 4 vCPUs (AMD EPYC).", "r²SCAN+SOC single point with band energies, 5 runs (10 atoms, 49 k-points): from 16 s (bands at 27 k-points) to 2.4 min (bands at 182 k-points) on 16 vCPUs, summing to 4.6 min.", "BoltzTraP2, band interpolation and Boltzmann transport, 3 runs (10 atoms, 22 bands): from 19 s (220 irreducible k-points) to 52 s (424 irreducible k-points) on 4 vCPUs (Intel Xeon), summing to 2.0 min.", "Together these used 84 vCPU-minutes."]}}